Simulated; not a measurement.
{"formula": "BaCu2SnSe4", "space_group": "Ama2", "property": "Raman spectrum", "method": {"name": "harmonic modes at Γ, from force constants by displacements in r²SCAN+rVV10, and Born charges and Raman tensors by perturbation theory in r²SCAN, with Placzek's formula for a powder's areas at 532 nm and 300 K, off resonance", "program": "The DFT code, with our own scripts for the modes, their symmetries and their areas", "known_error": "In our tests on 40 insulators, half of 110 measured Raman lines were met within 1.4%, and nine in ten within 7%; the line of largest area was the one that is measured strongest in 8 of 10 crystals (whose spectra we took from memory), and no efficiency was set against a measured one."}, "notes": ["Strongest means of largest area. Widths aren't calculated, and a narrow line may stand taller.", "Only a few kinds of bond are examined in naming a mode's motion, so it may also stretch others.", "Copper's filled 3d levels lie too high in r²SCAN, which often makes the gap far too narrow, so the electrons' response may be several times too large.", "Stability away from Γ wasn't calculated.", "The values leave out spin–orbit coupling.", "The remaining notes are on the crystal's structure and ground state.", "r²SCAN+rVV10 puts Cu's and Ag's filled d levels too high, so such a compound's gap is typically 0.6 to 1.1 eV too narrow, and can close."], "caution": "Some of these results are doubtful; see the notes after them.", "values": {"lines_allowed_by_symmetry": 45, "strongest_line_cm-1": 178, "strongest_line_percent_of_area": 38, "strongest_line_efficiency_1e-9_per_cm_per_sr": 27000, "total_efficiency_1e-9_per_cm_per_sr": 72000, "lines": [{"frequency_cm-1": 50, "symmetry": "A2", "area_percent_of_strongest": null, "kinetic_energy_and_motion": "Ba 69%, Se 24%"}, {"frequency_cm-1": 51, "symmetry": "A1", "area_percent_of_strongest": 4, "kinetic_energy_and_motion": "Se 45%, Sn 36%"}, {"frequency_cm-1": 52, "symmetry": "A2", "area_percent_of_strongest": "<1", "kinetic_energy_and_motion": "Cu 67%, Se 27%"}, {"frequency_cm-1": 53, "symmetry": "B1", "area_percent_of_strongest": 2, "kinetic_energy_and_motion": "Ba 54%, Se 36%"}, {"frequency_cm-1": 56, "symmetry": "B2", "area_percent_of_strongest": "<1", "kinetic_energy_and_motion": "Se 50%, Cu 19%, Sn 17%"}, {"frequency_cm-1": 57, "symmetry": "A1", "area_percent_of_strongest": 7, "kinetic_energy_and_motion": "Ba 41%, Cu 33%, Se 23%"}, {"frequency_cm-1": 64, "symmetry": "B2", "area_percent_of_strongest": "<1", "kinetic_energy_and_motion": "Se 35%, Sn 25%, Ba 24%"}, {"frequency_cm-1": 72, "symmetry": "A2", "area_percent_of_strongest": "<1", "kinetic_energy_and_motion": "Sn 35%, Se 32%, Cu 27%"}, {"frequency_cm-1": 72, "symmetry": "B1", "area_percent_of_strongest": 3, "kinetic_energy_and_motion": "Cu 45%, Se 24%, Ba 21%"}, {"frequency_cm-1": 81, "symmetry": "A1", "area_percent_of_strongest": 9, "kinetic_energy_and_motion": "Cu 54%, Se 26%, Sn 19%"}, {"frequency_cm-1": 83, "symmetry": "B2", "area_percent_of_strongest": 2, "kinetic_energy_and_motion": "Ba 30%, Se 29%, Sn 21%"}, {"frequency_cm-1": 84, "symmetry": "A2", "area_percent_of_strongest": "<1", "kinetic_energy_and_motion": "Cu 61%, Se 36%"}, {"frequency_cm-1": 84, "symmetry": "B1", "area_percent_of_strongest": 1, "kinetic_energy_and_motion": "Cu 54%, Sn 21%, Se 20%"}, {"frequency_cm-1": 87, "symmetry": "B2", "area_percent_of_strongest": "<1", "kinetic_energy_and_motion": "Cu 43%, Se 37%, Sn 17%"}, {"frequency_cm-1": 93, "symmetry": "B1", "area_percent_of_strongest": "<1", "kinetic_energy_and_motion": "Ba 39%, Cu 34%, Se 26%"}, {"frequency_cm-1": 93, "symmetry": "A2", "area_percent_of_strongest": "<1", "kinetic_energy_and_motion": "Se 53%, Cu 22%, Sn 16%"}, {"frequency_cm-1": 94, "symmetry": "A1", "area_percent_of_strongest": 24, "kinetic_energy_and_motion": "Se 40%, Sn 27%, Cu 23%"}, {"frequency_cm-1": 103, "symmetry": "B2", "area_percent_of_strongest": "<1", "kinetic_energy_and_motion": "Ba 60%, Se 20%, Cu 18%"}, {"frequency_cm-1": 106, "symmetry": "A1", "area_percent_of_strongest": 4, "kinetic_energy_and_motion": "Se 49%, Cu 30%"}, {"frequency_cm-1": 111, "symmetry": "B1", "area_percent_of_strongest": "<1", "kinetic_energy_and_motion": "Cu 43%, Ba 31%, Se 22%"}, {"frequency_cm-1": 116, "symmetry": "B2", "area_percent_of_strongest": "<1", "kinetic_energy_and_motion": "Ba 37%, Cu 31%, Se 26%"}, {"frequency_cm-1": 119, "symmetry": "A1", "area_percent_of_strongest": 1, "kinetic_energy_and_motion": "Se 88%"}, {"frequency_cm-1": 124, "symmetry": "A2", "area_percent_of_strongest": "<1", "kinetic_energy_and_motion": "Se 62%, Cu 29%"}, {"frequency_cm-1": 128, "symmetry": "B1", "area_percent_of_strongest": 1, "kinetic_energy_and_motion": "Se 51%, Cu 38%; stretches Cu–Se"}, {"frequency_cm-1": 129, "symmetry": "A2", "area_percent_of_strongest": "<1", "kinetic_energy_and_motion": "Se 80%, Cu 18%; stretches Cu–Se"}, {"frequency_cm-1": 136, "symmetry": "B1", "area_percent_of_strongest": 4, "kinetic_energy_and_motion": "Se 69%; stretches Cu–Se"}, {"frequency_cm-1": 140, "symmetry": "B2", "area_percent_of_strongest": "<1", "kinetic_energy_and_motion": "Cu 47%, Se 42%; stretches Cu–Se"}, {"frequency_cm-1": 152, "symmetry": "B1", "area_percent_of_strongest": "<1", "kinetic_energy_and_motion": "Se 78%"}, {"frequency_cm-1": 153, "symmetry": "A2", "area_percent_of_strongest": 3, "kinetic_energy_and_motion": "Se 72%, Cu 21%; stretches Cu–Se"}, {"frequency_cm-1": 156, "symmetry": "B2", "area_percent_of_strongest": 1, "kinetic_energy_and_motion": "Se 75%"}, {"frequency_cm-1": 160, "symmetry": "A1", "area_percent_of_strongest": 2, "kinetic_energy_and_motion": "Se 66%, Cu 32%; stretches Cu–Se"}, {"frequency_cm-1": 161, "symmetry": "B2", "area_percent_of_strongest": "<1", "kinetic_energy_and_motion": "Se 66%, Cu 30%; stretches Cu–Se"}, {"frequency_cm-1": 175, "symmetry": "A1", "area_percent_of_strongest": 18, "kinetic_energy_and_motion": "Se 67%, Cu 26%; stretches Cu–Se"}, {"frequency_cm-1": 178, "symmetry": "A1", "area_percent_of_strongest": 100, "kinetic_energy_and_motion": "Se 56%, Cu 37%; stretches Cu–Se"}, {"frequency_cm-1": 180, "symmetry": "A2", "area_percent_of_strongest": "<1", "kinetic_energy_and_motion": "Se 53%, Cu 46%; stretches Cu–Se"}, {"frequency_cm-1": 187, "symmetry": "B2", "area_percent_of_strongest": 4, "kinetic_energy_and_motion": "Se 97%"}, {"frequency_cm-1": 193, "symmetry": "B1", "area_percent_of_strongest": 17, "kinetic_energy_and_motion": "Se 66%, Cu 31%; stretches Cu–Se"}, {"frequency_cm-1": 194, "symmetry": "A1", "area_percent_of_strongest": 38, "kinetic_energy_and_motion": "Se 70%, Cu 20%; stretches Cu–Se"}, {"frequency_cm-1": 202, "symmetry": "B2", "area_percent_of_strongest": 3, "kinetic_energy_and_motion": "Se 55%, Cu 36%; stretches Cu–Se"}, {"frequency_cm-1": 225, "symmetry": "A1", "area_percent_of_strongest": 5, "kinetic_energy_and_motion": "Se 67%, Sn 24%; stretches Sn–Se and Cu–Se"}, {"frequency_cm-1": 225, "symmetry": "B1", "area_percent_of_strongest": 1, "kinetic_energy_and_motion": "Se 62%, Sn 37%; stretches Sn–Se"}, {"frequency_cm-1": 227, "symmetry": "B2", "area_percent_of_strongest": 1, "kinetic_energy_and_motion": "Se 67%, Sn 24%; stretches Sn–Se and Cu–Se"}, {"frequency_cm-1": 233, "symmetry": "A2", "area_percent_of_strongest": "<1", "kinetic_energy_and_motion": "Se 61%, Sn 38%; stretches Sn–Se"}, {"frequency_cm-1": 241, "symmetry": "A1", "area_percent_of_strongest": 3, "kinetic_energy_and_motion": "Se 58%, Sn 41%; stretches Sn–Se"}, {"frequency_cm-1": 241, "symmetry": "B2", "area_percent_of_strongest": 1, "kinetic_energy_and_motion": "Se 55%, Sn 45%; stretches Sn–Se"}], "optical_modes_by_where_symmetry_allows_them": {"Raman": "10A2", "Raman and infrared": "12A1 + 10B1 + 13B2"}, "mean_electronic_permittivity": 8.66}, "structure": {"cell": {"a": 11.031, "b": 11.232, "c": 6.745}, "sites": [["Ba", "4a", 0, 0, 0], ["Cu", "8c", 0.1297, 0.2201, 0.404], ["Sn", "4b", 0.25, 0.3514, 0.9044], ["Se", "4b", 0.25, 0.062, 0.253], ["Se", "4b", 0.25, 0.3901, 0.2763], ["Se", "8c", 0.0693, 0.2443, 0.7461]], "relaxed_in": "r²SCAN+rVV10", "starting_structure": "a measured one from the Crystallography Open Database"}, "ground_state": {"method": "r²SCAN+rVV10", "program": "dft", "energy_above_hull_meV_per_atom": 4, "magnetic_order": "none"}, "notes_on_the_results": {"notes": ["Its lines under 50 cm⁻¹ aren't counted among the strongest, in the shares or in the efficiencies. They lie close to the laser's own line, and their areas go nearly as the inverse square of an unsure frequency. As calculated, and in percent of the strongest line above 50 cm⁻¹, the area is under 1 at 50 cm⁻¹.", "In the vibration at 178 cm⁻¹, with the largest move of an atom taken as 0.1 Å, the first-order changes of length include −0.08 to +0.11 Å for Cu–Se (2.42 to 2.48 Å long, and changing most at 2.42), −0.12 to −0.05 Å for Sn–Se (2.55 to 2.58 Å long, and changing most at 2.58) and 0.00 to +0.04 Å for Ba–Se (3.32 to 3.40 Å long, and changing most at 3.38).", "For the three strongest lines above 50 cm⁻¹, the sites with at least 15% of the kinetic energy are: Cu (37%), Se3 (23%) and Se1 (21%) in the A1 line at 178 cm⁻¹; Se3 (41%), Se2 (25%) and Cu (20%) in the A1 line at 194 cm⁻¹; Sn (27%), Cu (23%) and Se2 (22%) in the A1 line at 94 cm⁻¹. An element's sites are numbered in the structure's order.", "With a least direct gap of only 0.82 eV in r²SCAN+rVV10, the Raman strengths are rough, and in our test a gap of 1.2 eV gave ZnO the wrong strongest line. They grow fast as a gap narrows, so any error in the gap shows in them, and a laser of 2.33 eV that is near the real gap, or above it, gives other strengths, by resonance.", "Polar modes are given at their transverse frequencies, with only the Raman area that is scattered within about 15 cm⁻¹ of those. Their longitudinal and oblique waves scatter at other frequencies, up to 248 cm⁻¹, and are left out of the lines, the total and the shares."]}, "run_times": {"this_property": ["r²SCAN+rVV10 finite-difference Γ-point phonons with their ground state (16 atoms, 75 k-points): 6.1 min on 16 vCPUs (AMD EPYC).", "r²SCAN DFPT permittivity and Born charges with their ground state (16 atoms, 75 k-points, 144-point k-mesh for the density and further k-points of its own for the field's response): 19 min on 4 vCPUs (Intel Xeon 6975P-C).", "r²SCAN DFPT Raman tensors and χ⁽²⁾ with their ground state (16 atoms, 32 k-points, 320-point k-mesh for the density and further k-points of its own for the field's response): 16 min on 16 vCPUs (AMD EPYC).", "Together these used 7.3 vCPU-hours."]}}